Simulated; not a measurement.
{"film": "CoSi2", "face": "CoSi₂(110)", "precursor": "Co(acac)3", "co_reactants": ["SiCl4", "H2"], "abbreviations": {"Hacac": "acetylacetone (enol), C5H8O2", "acac": "acetylacetonate, C5H7O2"}, "about": "A calculated cycle of thermal atomic layer deposition (ALD), in growth on one face of the film itself, so it says nothing of nucleation on another material. Its values are calculated, and use a measurement only where they say so. The precursor and the process may never have been tried, and volatility wasn't calculated. * marks an adsorbed species, (g) a gas and (s) a solid. Formulas show which atoms are joined, and no multiple bonds.", "caveat": "In rev-vdW-DF2's tests of this slab with Cl, CO and an adatom, a finer k-mesh than the energies' moved an energy of adsorption by up to 0.03 eV (1.8%), a wider cell (where the site was the same) by 0.02 eV (1.3%), and more held layers by 0.03 eV (1.8%), where the percentages are of those energies' mean size.", "series": ["Thermal ALD on CoSi₂(110) with SiCl4 and then H2, in which the metal's precursor changes", "Thermal ALD on CoSi₂(110) from Co(acac)3, in which the co-reactant changes", "Thermal ALD from Co(acac)3 and SiCl4 and then H2, in which the film or its face changes"], "conditions": "Co(acac)3 at 10 Pa for 2 s, then SiCl4 at 100 Pa for 10 s, then H2 at 100 Pa for 10 s, each followed by 5 s in vacuum.", "method": {"slab": "The slab was cut from the crystal at rev-vdW-DF2's lattice (a = 5.349 Å), and is 7.6 Å thick, with its lowest 60% of atoms held and Co and Si outermost. In rev-vdW-DF2 its surface energy is 16% above that of the lowest face that was tried, (111), at chemical potentials midway between those of the film's equilibria with its two neighbouring solids.", "dft": "Plane-wave PAW DFT in our DFT code. Each adsorbed fragment and each step was calculated alone on a slab about 11 to 14 Å wide. Learned potentials proposed poses and paths, and rev-vdW-DF2 gave the structures and the adsorbates' harmonic vibrations. r²SCAN+rVV10, optB88-vdW and RPBE are single points on those. optB88-vdW is close kin to rev-vdW-DF2, so their agreement shows little. RPBE has no dispersion, and can leave a molecule unbound on those structures, which acts as a false barrier to its landing, so its kinetics means little for bulky precursors.", "network": "The steps were listed by rule: the loss of each ligand, the scissions of small fragments, chosen transfers of H and of ligands, and the ways to volatile products. A step outside that list may be faster. A metal complex or silane that any of our cycles doses is taken only in the pose in which it lands, even where a step makes it on the face. Some have a form that is lower by 0.2 to about 2 eV, so such a step can be far too slow. A larger ligand breaks down only by the one or two routes that a rough search with the learned potential PET-MAD found easiest, and takes H in one order. That choice matters: for one Ru precursor, adding other cycles' carbon fragments cut the growth 7 to 600 times, and the precursor's own deposition thousands of times.", "rates": "Harmonic transition-state theory, on the adsorbates' own modes less a saddle's lowest, with those under 50 cm⁻¹ raised to that, and ideal gases with their full entropy. There's no tunnelling, and equivalent paths count once. Diffusion and a molecule's landing in its adsorbed state are assumed to have no barrier. An atom joins or leaves a solid, with no barrier, as a bare adatom. On a flat face a lone one usually lies well above the solid, so the last ligand may leave more easily at a real step or island. A metal atom can also do so with one of the face's O, as at a kink, and in a further run with one halogen. Either can give etching, which may or may not be real. Where DFT's layers of a compound film's own elements, or of Al or Zn, gather into islands, atoms also pass straight between those and the solids, which can speed etching as well as growth, though a step's values are a lone adatom's. Other atoms first have to leave theirs.", "simulation": "Our own mean-field rate equations, with 15 sites a nm² and nothing fitted to measurements, ran from the clean face for up to 100 cycles. Residues can go on building up for thousands, so even a growth that isn't marked as still changing may later fall, or stop. By-products never return, one with a metal, Si or B but no C or H leaves no faster than its vapour pressure in that functional allows (where it isn't also a reactant, and the calculated solids and 100 Pa of O2 can make it up; RPBE's is often many powers of ten above the others', and can give false etching), and the face keeps its structure. In a cycle, residues stay on top and block the face, and a solid that their chemical potentials favour is only noted. The precursor was also run by itself, on the steps that all its cycles on this face share, and once more with its metal's carbides, nitrides, oxides and phosphides free to grow and one atomic layer of the film within reach. Any carbon of its own can also become graphite, with no barrier, in a third such run, and in no other. In those three its own O, and its N except on a nitride, are crowded as its other fragments are. No other solid has a surface of its own, so the model can miss the growth of an oxide that ends a real window. The cycles ended sooner only where they repeated exactly, or were very slow to integrate. Any others are marked as still changing if their deposit varied by over 5% plus 0.005 atoms a nm² in the last 30, unless they swing. A swing's mean can depend on the time steps. The metal and each calculated compound of the film's two elements can grow, with no barrier to nucleation or to mixing, though a bare metal atom reaches a compound only through its pure solid, and one atomic layer of the earlier film can react in each cycle, or in the whole of a reactant's run by itself. Many windows rest on that depth. Si or B that nothing takes up stays adsorbed, so its dose limits itself by assumption. Bare foreign adatoms that are under 1e-20 a site name no solid, unless the face also holds islands of them, or bare carbon chains.", "crowding": "A fragment's binding weakens as in DFT's layers of it, or of one with the same two or more atoms other than H, and steeply beyond the densest, which a small cell can make too sharp for a large ligand. Any other, and NH3, is raised by the layer's spreading pressure times its van der Waals footprint, and if it's volatile by at most its binding. Any attraction in DFT's layers is left out, unless single atoms gather into islands. A gas with a calculated vapour pressure counts as volatile above 1e-4 Pa, a sharp switch that can itself start or stop the growth. Only this cycle's own layers lend their curves, so another cycle on this face may crowd the same fragment differently. A molecule that may lie on top of the layer takes almost no room, so one that evaporates slowly can pile up past a layer. A metal complex's saddle is raised as its reactants are, and any other by the mean of its two sides. There are no hydrogen bonds between unlike species, so NH3 and H2O are hindered too much. In 5678 of our rev-vdW-DF2 calculations of a fragment or a saddle in a layer of another, made after this rule was chosen, the mean rise was 0.52 eV, and 0.80 eV by this rule, whose mean error was 0.50 eV (77% of the rises' mean size). 40% of those layers were of O, CO, Cl or F, and 75% on pure metals. A full layer can jam, since a step's products need their whole size in it, which can give a false lack of growth. Growth can be very sensitive to those sizes: making one residue 7% smaller cut one cycle's a hundredfold, and giving fragments that differ only in H their own sizes, in place of one, moved some onsets by over 200 K, in several functionals alike. The model also assumes that H crowds only H, that bare metal atoms crowd only each other, that a co-reactant's own O, N, halogen, Si, B, Al or Zn species crowd only each other (but for O beside a halide or oxide precursor), and that all the rest crowd each other. In DFT's layers those groups do crowd each other. The assumption stands in for a real layer's defects and for reactions on top of it, so the groups' amounts can add up to more than a real face holds. One further run has a single group. Where a layer was calculated in two cells, and its lone fragment binds more strongly in the wider one than in the narrower, that gain is left out, as is any smaller repulsion."}, "checks_against_measurements": ["This model missed our pass mark against published processes (70% of each outcome right, and temperatures within 50 K, better than guessing their median and 75% in order). So did an earlier version, whose cases guided its changes. It ran at its own doses, on flat faces, and is fitted to no case, but wasn't built blind to any. Growth counted, self-limited or not, at any temperature that the paper tried, unless one foreign solid stayed favoured. The figures are rev-vdW-DF2's. Its new cases are too few for a pass. Of 6 processes that grew the metal, it grew it in 3, but all of those are just old cases with one more dose. In 6 that grew an oxide or a nitride, it grew no metal, but nothing else either. For 7 precursors, its temperatures of decomposition were a mean 219 K from the published ones (42% of the absolute temperature; +162 K with its sign), or 120 K (23%; +40 K) if their carbon can become graphite, against 85 K for guessing their median. Many of the published ones are only upper bounds, and one is disputed. On the old cases, which are no test of the changes, it grew the metal in 19 of the 24 that did (RPBE in 4, and rev-vdW-DF2 in 2 if every adsorbate crowds every other), and wrongly in 3 of the 11 that didn't. It was off by 78 K (16%; +58 K) in 18 lowest reported temperatures of growth, against 47 K for guessing, and by 267 K (50%; +255 K) in 8 of decomposition, or 126 K (24%; +37 K) with graphite, against 86 K. Temperatures outside 50 to 650 °C count as those ends, and without graphite 9 of the 15 precursors didn't decompose below 650 °C. Most of the processes that grew the metal burn the ligands of Ru, Rh or Ir, and none confirms the model's growth from a chloride, or of a silicide or an aluminide.", "The model also missed our pass mark on published processes for Co, Cu, Ni, Pt, W and four nitrides, with no silicide or aluminide among them. They were listed beforehand, but the model was then changed after runs on closely related cycles, and a few weren't calculated. In rev-vdW-DF2 it grew the metal in 13 of 15 that did (7 if every adsorbate crowds every other, and 4 in RPBE), though two of those were only a Cu precursor's own decomposition. The count stayed at 13 until more of nitrogen's steps were added, which made it 14, but that came after these results had been seen, so the gain is no test. It grew the metal in just 2 of 12 more that had been set aside as poorer tests. It grew a conducting nitride in 2 of 10 that did, and only from 450 °C. Of 28 that gave an oxide, another nitride or nothing, it wrongly grew the conductor in 11 (4 with that crowding), and nothing in 14. With O₂ or O₃ as the only co-reactant, all 12 processes of Co, Cu, Ni and W really gave oxides, but it gave the metal in 7. It was off by a mean 122 K (23% of the absolute temperature; +89 K with its sign) in 11 lowest reported temperatures of growth, most of all on the nitrides, against 79 K for guessing their median. In 11 temperatures of decomposition, many only bounds and none on Cu or Ni, it was off by 264 K (51%; +264 K), or 135 K (26%; +84 K) with graphite, against 66 K. Those figures count as 650 °C the 2 that didn't grow below that, and the 7 that didn't decompose (1 with graphite).", "Against the tabulated enthalpies of 26 whole reactions of 12 precursors (halides, carbonyls and RuO₄), for each molecule of precursor, the mean absolute error was 1.57 eV (47% of the mean size) in rev-vdW-DF2, 1.59 (47%) in r²SCAN+rVV10, 1.94 (57%) in optB88-vdW and 1.76 (52%) in RPBE. Every one was too far uphill in every method, so the methods' spread doesn't show this error. VASP repeated three of them in all but RPBE, and was a further 0.05 to 0.36 eV uphill (2% to 13% of the error). In rev-vdW-DF2, 93 differences between them of over 0.3 eV (5.1 on average) were 15% off, and 95% had the right sign. So rev-vdW-DF2 missed our pass mark (0.5 eV and 15%). For 3 that burn two precursors' ligands, the mean absolute error was 5.53 eV (8.9% of the mean size) in rev-vdW-DF2, 4.46 (7.1%) in r²SCAN+rVV10, 5.67 (9.1%) in optB88-vdW and 4.88 (7.8%) in RPBE. So rev-vdW-DF2 missed our pass mark (the same).", "Against 15 barriers of small molecules on Ru, Rh, Ir and NiAl, derived from measurements (three are those of functionals that match molecular beams, one of them RPBE), the mean absolute error was 0.41 eV (46% of the mean size) in rev-vdW-DF2, 0.50 (55%) in r²SCAN+rVV10, 0.35 (39%) in optB88-vdW and 0.16 (18%) in RPBE. On average rev-vdW-DF2 put the 7 from the gas 0.56 eV (77%) too low, the 5 splittings on the surface 0.29 eV (31%) too low and the 3 recombinations 0.28 eV (22%) too high. In rev-vdW-DF2, 29 differences between them of over 0.2 eV (0.87 on average) were 58% off, and 86% had the right sign. So rev-vdW-DF2 missed our pass mark (0.2 eV and 25%, with differences under 50% off and 85% right in sign). RPBE met it. Trends between faces are barely tested. No measured case had a halogen, a precursor or a large ligand, or was on Mo or a silicide.", "Against 9 binding energies of H, O and small molecules on Ru, Rh and Ir, derived from measurements, the mean absolute error was 0.33 eV (29% of the mean size) in rev-vdW-DF2, 0.49 (43%) in r²SCAN+rVV10, 0.33 (29%) in optB88-vdW and 0.29 (25%) in RPBE. In rev-vdW-DF2, all of them were too strong. RPBE's error is mostly that of NH₃ and two alkanes, which it binds too weakly or not at all. In rev-vdW-DF2, 7 differences between them of over 0.2 eV (0.61 on average) were 25% off, and 100% had the right sign. So rev-vdW-DF2 missed our pass mark (0.2 eV and 25%, with differences under 50% off and 85% right in sign). Trends between faces are barely tested. No measured case had a halogen, a precursor or a large ligand, or was on Mo or a compound."], "this_network": {"fragments": 101, "steps": {"with a saddle": 135, "with no saddle on their lowest proposed path": 1, "with an estimated top": 4, "dropped, since a fragment of theirs falls apart by itself": 2}, "layers": 17}, "how_steps_are_given": "Each functional's list is the reaction energy and the barrier (electronic, in eV), and log10 of the rate constant per second at 200, 300 and 400 °C. All are for the bare face, and count from reactants that lie apart, so crowding changes them. A rate is the constant times each reactant's coverage, and a landing's is for one site at its dose's pressure. The bonds and the prefactor are rev-vdW-DF2's, and the prefactor goes with the electronic barrier at 300 °C. The lists of fastest steps rank only scissions, chosen transfers and desorption, and not additions or most other reverse steps, which may be faster.", "cycle": {"simulation": "rev-vdW-DF2's at 600 °C", "outcome": "self-limited growth, off the film's composition; a dose converts or removes nearly all of the main solid within reach, so the amounts may depend on that assumed depth", "its last cycle's balance for each Co atom, to two figures, without traces but with side reactions, which an endless supply of gas can make huge": "Co(acac)3(g) + 16 SiCl4(g) + 11 H2(g) → 0.49 Co2Si(s) + 0.15 CH3CCH(g) + 15 SiCl2(g) + 0.57 C2H4(g) + 3.8 C2H2(g) + 5.8 CO(g) + 32 HCl(g) + 0.19 H2O(g)", "route": "One closed route along that cycle's net flows, for one unit of Co2Si. Others run beside it, so its net reaction needn't be the balance. On balance this route takes up no H2.", "net": {"reaction": "2 Co(acac)3(g) + 11 SiCl4(g) → Co2Si(s) + 10 SiCl2(g) + 9 C2H2(g) + 12 CO(g) + 24 HCl(g)", "electronic energy, and free energy at 200, 300 and 400 °C with each gas at 1 bar, in eV": {"rev-vdW-DF2": [72.81, 36.08, 29.41, 22.75], "r²SCAN+rVV10": [81.84, 45.11, 38.44, 31.78], "optB88-vdW": [72.84, 36.11, 29.44, 22.78], "RPBE": [63.38, 26.65, 19.98, 13.32]}, "agreement": "The functionals agree on the sign at 300 °C, where they differ by up to 18.46 eV, or 63% of its mean size.", "by_other_methods": {"about": "Enthalpy at 298 K, partly from measurement. The gases and the solid's free atoms are in each method, in Gaussians, with rev-vdW-DF2's vibrations. The atoms condense by their elements' measured enthalpies of sublimation (CRC Handbook, 2000), and a compound forms from its elements in rev-vdW-DF2. It has no spin–orbit coupling, whose lowering of a heavy atom would put deposition further downhill. No rate or simulation uses it. Against the tabulated enthalpies of 12 reductions of gaseous halides and oxides by H₂, the mean absolute error was 0.46 eV (20% of the mean size) in ωB97M-V, 0.55 (23%) in ωB97M(2) and 0.35 (15%) in CCSD(T). So ωB97M-V missed our pass mark (0.5 eV and 15%). On the 26 reactions by which the slabs' methods were checked, the mean absolute error was 0.72 eV (21% of the mean size) in ωB97M-V, 0.85 (25%) in ωB97M(2) and 0.32 (9.4%) in CCSD(T). On the 3 that burn ligands, the mean absolute error was 1.68 eV (2.7% of the mean size) in ωB97M-V, 1.68 (2.7%) in ωB97M(2) and 0.32 (2.1%) in CCSD(T) (on the 1 that gave a value). No scored case had Rh or Ir. The double hybrid ωB97M(2) can break down on Ni and Co complexes: it gives 4.0 eV for Ni(CO)4 → Ni + 4 CO, over twice CCSD(T)'s 1.9. No scored case had Co.", "enthalpy_at_25_°C_eV": {"ωB97M-V": 65.01, "ωB97M(2)": 66.4}}}, "doses": [{"dose": "Co(acac)3", "sum": "2 Co(acac)3(g) → 2 Co* + 6 CO(g) + 21 H2(g) + 12 C2* + 6 O*", "steps": [{"step": "Co(acac)3(g) → Co(acac)3*", "times": "2", "rev-vdW-DF2": [-1.95, 0.0, 3.6, 3.6, 3.6], "r²SCAN+rVV10": [-2.53, 0.0, 3.6, 3.6, 3.6], "optB88-vdW": [-2.01, 0.0, 3.6, 3.6, 3.6], "RPBE": [1.55, 1.55, -22.6, -19.7, -17.7]}, {"step": "Co(acac)3* → Co(acac)2* + acac*", "times": "2", "note": "Its top is the highest of several saddles.", "rev-vdW-DF2": [-2.16, 0.74, 6.7, 8.0, 9.0], "r²SCAN+rVV10": [-2.03, 0.64, 7.8, 8.9, 9.7], "optB88-vdW": [-2.11, 0.67, 7.5, 8.7, 9.6], "RPBE": [-1.95, 0.45, 9.8, 10.6, 11.2], "bonds_at_the_saddle": "Co–O 3.01 Å", "log10_prefactor": 14.6}, {"step": "Co(acac)2* → Co(acac)* + acac*", "times": "2", "rev-vdW-DF2": [-1.63, 0.94, 3.5, 5.3, 6.5], "r²SCAN+rVV10": [-1.48, 0.51, 8.1, 9.1, 9.7], "optB88-vdW": [-1.41, 0.9, 4.0, 5.6, 6.8], "RPBE": [-1.59, 0.23, 11.1, 11.5, 11.8], "bonds_at_the_saddle": "Co–O 2.28 Å", "log10_prefactor": 13.6}, {"step": "Co(acac)* → Co(CH3C(O)CC(CH3)O)* + H*", "times": "2", "note": "Its top is the highest of several saddles.", "rev-vdW-DF2": [-0.03, 0.65, 6.7, 7.8, 8.6], "r²SCAN+rVV10": [-0.09, 0.73, 5.8, 7.1, 8.0], "optB88-vdW": [0.02, 0.7, 6.1, 7.4, 8.2], "RPBE": [-0.14, 0.53, 8.0, 8.9, 9.6], "bonds_at_the_saddle": "C–H 1.11 Å", "log10_prefactor": 13.5}, {"step": "Co(CH3C(O)CC(CH3)O)* → Co* + CH3C(O)CC(CH3)O*", "times": "2", "rev-vdW-DF2": [-0.48, 0.37, 8.7, 9.4, 9.9], "r²SCAN+rVV10": [-0.53, 0.36, 8.7, 9.4, 9.9], "optB88-vdW": [-0.57, 0.3, 9.3, 9.9, 10.3], "RPBE": [-0.43, 0.15, 10.9, 11.2, 11.5], "bonds_at_the_saddle": "Co–C 2.70 Å", "log10_prefactor": 12.6}, {"step": "acac* → CH3C(O)CC(CH3)O* + H*", "times": "4", "rev-vdW-DF2": [0.21, 0.66, 8.1, 9.1, 9.8], "r²SCAN+rVV10": [0.15, 0.7, 7.6, 8.6, 9.4], "optB88-vdW": [0.2, 0.67, 7.9, 8.9, 9.7], "RPBE": [0.23, 0.73, 7.3, 8.4, 9.2], "bonds_at_the_saddle": "C–H 1.88 Å", "log10_prefactor": 14.8}, {"step": "CH3C(O)CC(CH3)O* → CH3CCC(CH3)O* + O*", "times": "6", "rev-vdW-DF2": [-0.99, 0.58, 7.4, 8.4, 9.2], "r²SCAN+rVV10": [-1.04, 0.54, 7.8, 8.8, 9.5], "optB88-vdW": [-1.01, 0.68, 6.2, 7.5, 8.4], "RPBE": [-1.11, 0.47, 8.6, 9.4, 10.0], "bonds_at_the_saddle": "C–O 1.72 Å", "log10_prefactor": 13.5}, {"step": "CH3CCC(CH3)O* → CH3CCCCH3* + O*", "times": "6", "rev-vdW-DF2": [-0.79, 0.74, 4.8, 6.1, 7.0], "r²SCAN+rVV10": [-0.84, 0.65, 5.8, 6.9, 7.6], "optB88-vdW": [-0.82, 0.85, 3.7, 5.2, 6.2], "RPBE": [-0.79, 1.11, 0.9, 2.8, 4.2], "bonds_at_the_saddle": "C–O 1.54 Å", "log10_prefactor": 12.6}, {"step": "CH3CCCCH3* → CH3CCCCH2* + H*", "times": "6", "rev-vdW-DF2": [0.08, 0.54, 7.4, 8.2, 8.7], "r²SCAN+rVV10": [-0.12, 0.38, 9.2, 9.6, 10.0], "optB88-vdW": [0.07, 0.65, 6.2, 7.2, 7.9], "RPBE": [0.29, 0.95, 3.1, 4.6, 5.7], "bonds_at_the_saddle": "C–H 1.56 Å", "log10_prefactor": 12.9}, {"step": "CH3CCCCH2* → CH2CCCCH2* + H*", "times": "6", "rev-vdW-DF2": [0.37, 0.73, 6.2, 7.3, 8.0], "r²SCAN+rVV10": [0.3, 0.74, 6.0, 7.2, 8.0], "optB88-vdW": [0.51, 0.88, 4.5, 5.9, 6.9], "RPBE": [0.69, 1.02, 3.0, 4.7, 5.9], "bonds_at_the_saddle": "C–H 1.72 Å", "log10_prefactor": 13.6}, {"step": "CH2CCCCH2* → CH2CCCCH* + H*", "times": "6", "rev-vdW-DF2": [0.18, 0.6, 7.4, 8.4, 9.0], "r²SCAN+rVV10": [0.01, 0.55, 8.0, 8.8, 9.4], "optB88-vdW": [0.26, 0.67, 6.7, 7.8, 8.6], "RPBE": [0.29, 0.75, 5.9, 7.1, 8.0], "bonds_at_the_saddle": "C–H 1.73 Å", "log10_prefactor": 13.7}, {"step": "CH2CCCCH* → CH2CCC* + CH*", "times": "6", "rev-vdW-DF2": [0.23, 1.3, 0.3, 2.6, 4.3], "r²SCAN+rVV10": [0.05, 1.39, -0.7, 1.8, 3.6], "optB88-vdW": [0.2, 1.17, 1.7, 3.8, 5.3], "RPBE": [0.09, 1.16, 1.7, 3.8, 5.3], "bonds_at_the_saddle": "C–C 2.39 Å", "log10_prefactor": 14.0}, {"step": "CH2CCC* → CH2C* + C2*", "times": "6", "rev-vdW-DF2": [0.79, 1.68, -3.9, -0.9, 1.3], "r²SCAN+rVV10": [0.79, 1.7, -4.2, -1.1, 1.1], "optB88-vdW": [0.6, 1.6, -3.0, -0.2, 1.9], "RPBE": [0.72, 1.64, -3.5, -0.6, 1.5], "bonds_at_the_saddle": "C–C 2.31 Å", "log10_prefactor": 13.9}, {"step": "CH2C* → CHC* + H*", "times": "6", "rev-vdW-DF2": [0.41, 1.16, 2.1, 4.0, 5.4], "r²SCAN+rVV10": [0.14, 0.96, 4.3, 5.8, 6.9], "optB88-vdW": [0.56, 1.36, 0.0, 2.3, 3.9], "RPBE": [0.53, 1.21, 1.6, 3.6, 5.1], "bonds_at_the_saddle": "C–H 1.55 Å", "log10_prefactor": 14.3}, {"step": "CHC* → C2* + H*", "times": "6", "rev-vdW-DF2": [0.43, 1.29, 0.8, 3.1, 4.6], "r²SCAN+rVV10": [0.31, 1.4, -0.4, 2.0, 3.7], "optB88-vdW": [0.41, 1.31, 0.6, 2.9, 4.5], "RPBE": [0.49, 1.3, 0.7, 2.9, 4.5], "bonds_at_the_saddle": "C–H 1.61 Å", "log10_prefactor": 14.4}, {"step": "CH* → C* + H*", "times": "6", "rev-vdW-DF2": [0.91, 1.78, -4.4, -1.2, 0.9], "r²SCAN+rVV10": [0.86, 1.88, -5.4, -2.1, 0.2], "optB88-vdW": [0.91, 1.8, -4.6, -1.4, 0.8], "RPBE": [0.96, 1.86, -5.2, -1.9, 0.4], "bonds_at_the_saddle": "C–H 1.75 Å", "log10_prefactor": 14.4}, {"step": "C* + O* → CO*", "times": "6", "rev-vdW-DF2": [0.12, 2.18, -9.8, -5.7, -2.9], "r²SCAN+rVV10": [0.36, 2.5, -13.1, -8.5, -5.3], "optB88-vdW": [0.15, 2.21, -10.1, -6.0, -3.1], "RPBE": [-0.16, 2.23, -10.2, -6.1, -3.2], "bonds_at_the_saddle": "C–O 1.78 Å", "log10_prefactor": 13.5}, {"step": "CO* → CO(g)", "times": "6", "rev-vdW-DF2": [1.72, 1.72, -1.8, 1.2, 3.3], "r²SCAN+rVV10": [1.85, 1.85, -3.2, 0.1, 2.4], "optB88-vdW": [1.71, 1.71, -1.7, 1.3, 3.4], "RPBE": [1.39, 1.39, 1.7, 4.1, 5.8], "log10_prefactor": 16.3}, {"step": "2 H* → H2*", "times": "21", "rev-vdW-DF2": [0.13, 0.34, 10.7, 11.4, 11.8], "r²SCAN+rVV10": [0.29, 0.49, 9.2, 10.1, 10.7], "optB88-vdW": [0.09, 0.34, 10.7, 11.4, 11.8], "RPBE": [0.07, 0.31, 11.1, 11.7, 12.1], "bonds_at_the_saddle": "H–H 1.38 Å", "log10_prefactor": 14.4}, {"step": "H2* → H2(g)", "times": "21", "rev-vdW-DF2": [0.39, 0.39, 11.3, 11.8, 12.2], "r²SCAN+rVV10": [0.52, 0.52, 9.9, 10.7, 11.2], "optB88-vdW": [0.36, 0.36, 11.6, 12.1, 12.4], "RPBE": [0.22, 0.22, 13.0, 13.1, 13.1], "log10_prefactor": 15.3}]}, {"dose": "SiCl4", "sum": "Co2Si(s) + 24 Co* + 11 SiCl4(g) + 3 C2* + 6 O* → 2 CoSi(s) + 24 CoCl* + 10 SiCl2(g) + 6 CO(g)", "steps": [{"step": "SiCl4(g) → SiCl4*", "times": "11", "rev-vdW-DF2": [-0.42, 0.0, 4.8, 4.8, 4.7], "r²SCAN+rVV10": [-0.51, 0.0, 4.8, 4.8, 4.7], "optB88-vdW": [-0.53, 0.0, 4.8, 4.8, 4.7], "RPBE": [0.26, 0.26, -1.3, -0.6, 0.0]}, {"step": "SiCl4* → SiCl3* + Cl*", "times": "11", "rev-vdW-DF2": [-0.99, 0.47, 7.2, 8.1, 8.7], "r²SCAN+rVV10": [-1.09, 0.6, 5.8, 6.9, 7.7], "optB88-vdW": [-0.89, 0.51, 6.8, 7.8, 8.4], "RPBE": [-0.53, 0.81, 3.6, 5.0, 6.1], "bonds_at_the_saddle": "Si–Cl 2.06 Å", "log10_prefactor": 12.2}, {"step": "SiCl3* → SiCl2* + Cl*", "times": "11", "rev-vdW-DF2": [-0.01, 0.15, 10.9, 11.2, 11.4], "r²SCAN+rVV10": [-0.1, 0.13, 11.2, 11.4, 11.6], "optB88-vdW": [0.0, 0.17, 10.6, 11.0, 11.2], "RPBE": [0.01, 0.17, 10.6, 11.0, 11.2], "bonds_at_the_saddle": "Cl–Si 2.56 Å", "log10_prefactor": 12.5}, {"step": "SiCl2* → SiCl* + Cl*", "rev-vdW-DF2": [-0.48, 0.34, 9.2, 9.9, 10.3], "r²SCAN+rVV10": [-0.7, 0.31, 9.6, 10.1, 10.5], "optB88-vdW": [-0.32, 0.47, 7.9, 8.7, 9.3], "RPBE": [-0.48, 0.35, 9.2, 9.8, 10.2], "bonds_at_the_saddle": "Si–Cl 2.61 Å", "log10_prefactor": 12.8}, {"step": "SiCl2* → SiCl2(g)", "times": "10", "rev-vdW-DF2": [2.17, 2.17, -5.4, -1.6, 1.0], "r²SCAN+rVV10": [2.61, 2.61, -10.1, -5.4, -2.2], "optB88-vdW": [2.15, 2.15, -5.2, -1.4, 1.2], "RPBE": [1.51, 1.51, 1.6, 4.2, 6.0], "log10_prefactor": 17.5}, {"step": "SiCl* → Cl* + Si*", "rev-vdW-DF2": [0.43, 0.95, 2.8, 4.5, 5.8], "r²SCAN+rVV10": [0.47, 1.23, -0.3, 2.0, 3.6], "optB88-vdW": [0.31, 0.86, 3.8, 5.4, 6.5], "RPBE": [0.6, 1.21, 0.0, 2.2, 3.8], "bonds_at_the_saddle": "Si–Cl 2.77 Å", "log10_prefactor": 12.9}, {"step": "C2* → 2 C*", "times": "3", "rev-vdW-DF2": [0.64, 1.59, -3.5, -0.6, 1.4], "r²SCAN+rVV10": [0.49, 1.84, -6.2, -2.8, -0.5], "optB88-vdW": [0.66, 1.55, -3.1, -0.3, 1.7], "RPBE": [0.55, 1.69, -4.5, -1.5, 0.7], "bonds_at_the_saddle": "C–C 2.17 Å", "log10_prefactor": 13.3}, {"step": "Co* + Cl* → CoCl*", "times": "24", "rev-vdW-DF2": [0.51, 0.56, 6.9, 8.0, 8.7], "r²SCAN+rVV10": [0.54, 0.65, 6.0, 7.2, 8.0], "optB88-vdW": [0.54, 0.54, 7.1, 8.1, 8.8], "RPBE": [0.55, 0.55, 7.2, 8.2, 8.9], "bonds_at_the_saddle": "Co–Cl 2.80 Å", "log10_prefactor": 12.9}, {"step": "C* + O* → CO*", "times": "6", "values": "as above"}, {"step": "CO* → CO(g)", "times": "6", "values": "as above"}, {"step": "Co2Si(s) + Si* → 2 CoSi(s)", "reaction_energy_eV": {"rev-vdW-DF2": -1.03, "r²SCAN+rVV10": -0.91, "optB88-vdW": -0.87, "RPBE": -0.94}}]}, {"dose": "H2", "sum": "2 CoSi(s) + 24 CoCl* + 21 H2(g) + 9 C2* → 2 Co2Si(s) + 22 Co* + 9 C2H2(g) + 24 HCl(g)", "steps": [{"step": "H2(g) → H2*", "times": "21", "rev-vdW-DF2": [-0.39, 0.0, 5.8, 5.7, 5.7], "r²SCAN+rVV10": [-0.52, 0.0, 5.8, 5.7, 5.7], "optB88-vdW": [-0.36, 0.0, 5.8, 5.7, 5.7], "RPBE": [-0.22, 0.0, 5.7, 5.5, 5.3]}, {"step": "CoCl* → Co* + Cl*", "times": "24", "rev-vdW-DF2": [-0.51, 0.05, 11.8, 11.8, 11.9], "r²SCAN+rVV10": [-0.54, 0.11, 11.1, 11.3, 11.4], "optB88-vdW": [-0.54, 0.0, 12.3, 12.3, 12.3], "RPBE": [-0.55, 0.0, 12.5, 12.5, 12.4], "bonds_at_the_saddle": "Co–Cl 2.80 Å", "log10_prefactor": 12.3}, {"step": "2 CoSi(s) → Co2Si(s) + Si*", "reaction_energy_eV": {"rev-vdW-DF2": 1.03, "r²SCAN+rVV10": 0.91, "optB88-vdW": 0.87, "RPBE": 0.94}}, {"step": "H2* → 2 H*", "times": "21", "rev-vdW-DF2": [-0.13, 0.21, 12.0, 12.3, 12.5], "r²SCAN+rVV10": [-0.29, 0.2, 12.2, 12.5, 12.7], "optB88-vdW": [-0.09, 0.25, 11.7, 12.0, 12.3], "RPBE": [-0.07, 0.24, 11.8, 12.1, 12.3], "bonds_at_the_saddle": "H–H 1.38 Å", "log10_prefactor": 14.2}, {"step": "C2* + H* → CHC*", "times": "9", "rev-vdW-DF2": [-0.43, 0.86, 4.5, 6.0, 7.1], "r²SCAN+rVV10": [-0.31, 1.09, 2.0, 4.0, 5.4], "optB88-vdW": [-0.41, 0.9, 4.0, 5.7, 6.8], "RPBE": [-0.49, 0.81, 5.0, 6.4, 7.5], "bonds_at_the_saddle": "C–H 1.61 Å", "log10_prefactor": 13.6}, {"step": "CHC* + H* → C2H2*", "times": "9", "rev-vdW-DF2": [-1.01, 0.82, 4.9, 6.4, 7.4], "r²SCAN+rVV10": [-0.97, 0.94, 3.6, 5.3, 6.4], "optB88-vdW": [-1.03, 0.9, 4.0, 5.6, 6.7], "RPBE": [-1.07, 0.85, 4.6, 6.1, 7.1], "bonds_at_the_saddle": "C–H 1.60 Å", "log10_prefactor": 13.6}, {"step": "C2H2* → C2H2(g)", "times": "9", "rev-vdW-DF2": [2.65, 2.65, -10.1, -5.3, -2.0], "r²SCAN+rVV10": [3.03, 3.03, -14.1, -8.6, -4.8], "optB88-vdW": [2.56, 2.56, -9.1, -4.5, -1.3], "RPBE": [2.01, 2.01, -3.2, 0.3, 2.8], "log10_prefactor": 18.0}, {"step": "Cl* + H* → HCl*", "times": "24", "rev-vdW-DF2": [1.09, 1.17, 1.6, 3.7, 5.1], "r²SCAN+rVV10": [1.31, 1.41, -1.0, 1.5, 3.3], "optB88-vdW": [1.06, 1.15, 1.7, 3.8, 5.2], "RPBE": [0.92, 1.01, 3.2, 5.0, 6.3], "bonds_at_the_saddle": "Cl–H 1.47 Å", "log10_prefactor": 13.9}, {"step": "HCl* → HCl(g)", "times": "24", "rev-vdW-DF2": [0.28, 0.28, 11.7, 12.0, 12.2], "r²SCAN+rVV10": [0.34, 0.34, 10.9, 11.4, 11.7], "optB88-vdW": [0.31, 0.31, 11.3, 11.7, 12.0], "RPBE": [-0.08, 0.0, 13.0, 13.1, 13.1], "log10_prefactor": 14.4}, {"step": "Co* → Co(s)", "times": "2", "reaction_energy_eV": {"rev-vdW-DF2": 1.18, "r²SCAN+rVV10": 1.08, "optB88-vdW": 1.07, "RPBE": 1.26}}, {"step": "2 Co(s) + Si* → Co2Si(s)", "reaction_energy_eV": {"rev-vdW-DF2": -1.32, "r²SCAN+rVV10": -0.97, "optB88-vdW": -1.18, "RPBE": -1.12}}]}]}, "competing_reactions": {"fastest_steps_of_each_reactant_and_ligand": {"Co(acac)3*": [{"step": "Co(acac)3* → Co(acac)2* + acac*", "values": "as above"}, {"step": "Co(acac)3* → Co(CH3C(O)CC(CH3)O)(acac)2* + H*", "rev-vdW-DF2": [-1.05, 0.71, 6.9, 8.0, 8.8], "r²SCAN+rVV10": [-1.36, 0.66, 7.4, 8.4, 9.2], "optB88-vdW": [-1.01, 0.81, 5.8, 7.1, 8.0], "RPBE": [-0.85, 0.96, 4.2, 5.8, 6.9], "bonds_at_the_saddle": "C–H 1.66 Å", "log10_prefactor": 14.3}, {"step": "Co(acac)3* → Co(acac)3(g)", "rev-vdW-DF2": [1.95, 1.95, 2.0, 5.7, 8.2], "r²SCAN+rVV10": [2.53, 2.53, -4.2, 0.5, 3.8], "optB88-vdW": [2.01, 2.01, 1.4, 5.2, 7.8], "RPBE": [-1.55, 0.0, 13.0, 13.1, 13.1], "log10_prefactor": 22.8}], "SiCl4*": [{"step": "SiCl4* → SiCl4(g)", "rev-vdW-DF2": [0.42, 0.42, 11.8, 12.4, 12.7], "r²SCAN+rVV10": [0.51, 0.51, 10.9, 11.6, 12.1], "optB88-vdW": [0.53, 0.53, 10.6, 11.4, 11.9], "RPBE": [-0.26, 0.0, 13.0, 13.1, 13.1], "log10_prefactor": 16.1}, {"step": "SiCl4* → SiCl3* + Cl*", "values": "as above"}], "H2*": [{"step": "H2* → 2 H*", "values": "as above"}, {"step": "H2* → H2(g)", "values": "as above"}], "acac*": [{"step": "acac* → CH3C(O)CC(CH3)O* + H*", "values": "as above"}, {"step": "acac* → CH3C(CH)O* + CH3CO*", "rev-vdW-DF2": [-0.03, 0.61, 7.5, 8.6, 9.4], "r²SCAN+rVV10": [-0.15, 0.64, 7.2, 8.3, 9.1], "optB88-vdW": [-0.02, 0.61, 7.6, 8.6, 9.4], "RPBE": [-0.21, 0.52, 8.5, 9.4, 10.1], "bonds_at_the_saddle": "C–C 2.16 Å", "log10_prefactor": 14.0}, {"step": "acac* → CH3CCHC(CH3)O* + O*", "rev-vdW-DF2": [-1.22, 0.56, 7.6, 8.5, 9.2], "r²SCAN+rVV10": [-1.37, 0.56, 7.5, 8.5, 9.2], "optB88-vdW": [-1.24, 0.59, 7.2, 8.2, 8.9], "RPBE": [-1.21, 0.67, 6.4, 7.5, 8.4], "bonds_at_the_saddle": "C–O 1.78 Å", "log10_prefactor": 13.4}]}, "the_precursor_alone": {"about": "One dose and purge of the precursor on the clean face at 400 °C, in rev-vdW-DF2's simulation.", "gases_given_off_less_taken_up_per_nm2": {"H2(g)": 4.2, "Co(acac)3(g)": -0.63, "CH3CCH(g)": 0.18, "C2H2(g)": 0.028}, "left_on_each_nm2": {"Si*": 7.4, "Co*": 3.8, "O*": 3.8, "CH2CCC*": 0.91, "CH2CCCCH*": 0.75, "C2*": 0.74}, "one_of_its_routes": "Co(acac)3(g) → Co* + 3 CH2CCCCH* + 6 H2(g) + 6 O*", "steps": [{"step": "Co(acac)3(g) → Co(acac)3*", "values": "as above"}, {"step": "Co(acac)3* → Co(acac)2* + acac*", "values": "as above"}, {"step": "Co(acac)2* → Co(acac)* + acac*", "values": "as above"}, {"step": "Co(acac)* → Co(CH3C(O)CC(CH3)O)* + H*", "values": "as above"}, {"step": "Co(CH3C(O)CC(CH3)O)* → Co* + CH3C(O)CC(CH3)O*", "values": "as above"}, {"step": "acac* → CH3C(O)CC(CH3)O* + H*", "times": "2", "values": "as above"}, {"step": "CH3C(O)CC(CH3)O* → CH3CCC(CH3)O* + O*", "times": "3", "values": "as above"}, {"step": "CH3CCC(CH3)O* → CH3CCCCH3* + O*", "times": "3", "values": "as above"}, {"step": "CH3CCCCH3* → CH3CCCCH2* + H*", "times": "3", "values": "as above"}, {"step": "CH3CCCCH2* → CH2CCCCH2* + H*", "times": "3", "values": "as above"}, {"step": "CH2CCCCH2* → CH2CCCCH* + H*", "times": "3", "values": "as above"}, {"step": "2 H* → H2*", "times": "6", "values": "as above"}, {"step": "H2* → H2(g)", "times": "6", "values": "as above"}]}, "by_thermodynamics": {"about": "Each reactant's most favourable overall reaction by itself or with the film, whatever its rate, among the calculated solids and this network's gases, by rev-vdW-DF2's free energy at 300 °C.", "Co(acac)3": {"reaction": "19 CoSi2(s) + Co(acac)3(g) → 20 CoSi(s) + 3 SiO2(s) + 15 SiC(s) + 21/2 H2(g)", "electronic energy, and free energy at 200, 300 and 400 °C with each gas at 1 bar, in eV": {"rev-vdW-DF2": [-18.34, -24.27, -25.04, -25.79], "r²SCAN+rVV10": [-18.77, -24.7, -25.47, -26.23], "optB88-vdW": [-19.28, -25.2, -25.98, -26.73], "RPBE": [-12.82, -18.75, -19.52, -20.28]}, "agreement": "The functionals agree on the sign at 300 °C, where they differ by up to 6.46 eV, or 27% of its mean size."}, "SiCl4": "none", "H2": "none"}, "decomposition_in_the_gas": {"method": "Single points in Gaussian bases in our DFT code, on PBE0-D3(BJ) structures, for the single steps that a search with the learned potential OrbMol-v2 found likeliest. Saddles have transition-state theory's rates, and bonds that break without one a ceiling, from rejoining at every collision. The rates are for 10 Pa of the vapour in 100 Pa of N2, and are forward ones alone, so less is lost where the products rejoin. Surfaces, chains and routes of several steps aren't counted, and can be far faster. Against 5 measured rates of silanes' and aluminium alkyls' eliminations at high pressure, the rates were off by a mean factor of 18.1 in ωB97M-V, 19.8 in PBE0-D3(BJ) and 86.0 in r²SCAN-D4. As free-energy barriers, in ωB97M-V, 8 differences between them of over 0.2 eV (0.68 on average) were 29% off, and 100% had the right sign. So ωB97M-V missed our pass mark (tenfold, with differences under 50% off and 85% right in sign). No transition metal's rate was checked, nor the slowing at low pressure. These rates aren't in the simulation.", "Co(acac)3": {"fastest_at_400_°C": "Co(acac)3 → Co(acac)2 + acac", "doubts": ["Some of these results are doubtful; see the notes after them."], "log10 of a ceiling on the calculated channels' forward rate per second at 200, 300 and 400 °C": {"ωB97M-V": [3.7, 6.5, 6.8], "PBE0-D3(BJ)": [6.1, 6.8, 6.8], "r²SCAN-D4": [-4.1, 0.7, 4.1], "ωB97M(2)": [-4.9, 0.1, 3.5]}, "notes_on_the_results": {"doubts": ["The fastest channel, Co(acac)3 → Co(acac)2 + acac, needs a change of spin, so its real rate may be lower by many powers of ten."]}}, "SiCl4": {"fastest_at_400_°C": "SiCl4 → SiCl3 + Cl", "log10 of a ceiling on the calculated channels' forward rate per second at 200, 300 and 400 °C": {"ωB97M-V": [-33.7, -25.2, -19.3], "PBE0-D3(BJ)": [-31.8, -23.6, -18.0], "r²SCAN-D4": [-31.6, -23.5, -17.9], "ωB97M(2)": [-33.3, -24.9, -19.1], "CCSD(T)": [-32.7, -24.4, -18.6]}}, "H2": {"fastest_at_400_°C": "H2 → 2 H", "log10 of a ceiling on the calculated channels' forward rate per second at 200, 300 and 400 °C": {"ωB97M-V": [-39.8, -31.6, -25.8], "PBE0-D3(BJ)": [-38.0, -30.1, -24.5], "r²SCAN-D4": [-39.4, -31.3, -25.6], "ωB97M(2)": [-39.8, -31.6, -25.8], "CCSD(T)": [-40.2, -31.9, -26.1]}}}}, "simulated_growth": {"about": "Simulated every 25 °C. Growth is the metal's atoms a nm² in the last cycle, and counts from 0.15. It's unlimited, as in chemical vapour deposition, if it's over 30 or if a dose of the precursor by itself still deposits over a quarter as much after 200 to 1,900 s of it, on the shared steps, which lack any traps or routes that this cycle's add. That deposit may then still be changing, by tenfold or more. What one reactant deposits otherwise is named at about that share, and etching is a net loss of the metal. Such rates assume an endless supply of gas. Self-limited growth needn't be saturated, since the cycle may clear the residues that stop a reactant by itself. A window is where growth is self-limited, the metal's share of the deposit is within 9 at.% of the film's, the precursor doesn't go on depositing with its residues, and no foreign solid is named. One is named only if it's favoured at the end of every dose (in unlimited growth, of the precursor's), among the elements and the incomplete set of compounds, nearly all binary, that were calculated. The face also has to hold over one atom a nm² of each of its foreign elements, even if only in whole ligands, so a solid may be favoured within a window too. Of several, the one that gains most for each of its atoms is named, though another may be more stable. All four functionals put every checked deposition from a halide, a carbonyl or RuO4 too far uphill, by about half of its enthalpy's mean size, so a lack of growth, or etching, may be false even where they agree.", "doubt": "The precursor's carbon has no sink in the model's main runs, so any that stays shuts the face, and limits the growth by assumption. A lack of deposition by the precursor alone, or a window's upper end, is therefore no sign that it's stable. In the other limit, if its carbon can also become graphite with no barrier, which may be too easy, the precursor alone still stops up to 650 °C in rev-vdW-DF2. Other residues, or fragments that don't reach bare C, can still shut the face, so that is no sign of stability either. Near or below the simulated amounts of O*, DFT's layers rebuild the face or react, so their saturation is unsure, and a real face may go on reacting.", "rev-vdW-DF2": {"outcomes": {"50 to 450 °C": "no growth of CoSi2, with solid SiO2 favoured", "475 to 550 °C": "no growth of CoSi2, with solid SiO2 favoured; a dose converts or removes nearly all of the main solid within reach, so the amounts may depend on that assumed depth", "575 °C": "no growth of CoSi2; a dose converts or removes nearly all of the main solid within reach, so the amounts may depend on that assumed depth", "600 to 650 °C": "self-limited growth, off the film's composition; a dose converts or removes nearly all of the main solid within reach, so the amounts may depend on that assumed depth"}, "°C": [100, 150, 200, 250, 300, 350, 400], "Co in a cycle": [0, 0, 0, 0.0059, 0.005, 0, 0], "Si in a cycle": [0, 0, 0.0055, 0.012, 0.01, 0, 0], "Co from the precursor alone, with no sink for its carbon": [0, 0, 0, 0, 0, 0, 0], "Co from the precursor alone, if its residues can form solids, and its carbon graphite, with no barrier": [0, 0, 0, 0, 0, 0.021, 0], "still_changing_in_the_last_cycle": "275 and 325 °C", "C left in broken ligands by its first dose": [13, 13, 12, 9.8, 9.7, 9.4, 8.9], "at_400_°C_where_the_cycles_give_no_growth": {"left_on_each_nm2": {"Si*": 15, "O*": 9.9, "Co*": 2.5}, "most_limiting_step": "SiCl4* → SiCl3* + Cl*, in the dose and purge of SiCl4. Its barrier on the bare face is 0.47 eV. Made ten times faster both ways, it raises the growth a few cycles later from 0.0019 to 0.017, the most of 47 tried that pile up no residue. Over the last 20 of 200 more cycles the mean growth is 0.0043 with that haste, and 0.0016 without."}}, "r²SCAN+rVV10": {"outcomes": {"50 to 600 °C": "no growth of CoSi2, with solid SiO2 favoured", "625 to 650 °C": "no growth of CoSi2, with solid SiO2 favoured; a dose converts or removes nearly all of the main solid within reach, so the amounts may depend on that assumed depth"}, "°C": [100, 150, 200, 250, 300, 350, 400], "Co in a cycle": [0, 0, 0, 0, 0.0069, 0, 0], "Si in a cycle": [0, 0, 0, 0.0088, 0.014, 0, 0], "Co from the precursor alone, with no sink for its carbon": [0, 0, 0, 0, 0, 0, 0], "Co from the precursor alone, if its residues can form solids, and its carbon graphite, with no barrier": [0, 0, 0, 0, 0, 0.006, 0], "still_changing_in_the_last_cycle": "75, 300 to 325, 400 to 425 and 600 °C", "C left in broken ligands by its first dose": [12, 11, 10, 9.9, 9.8, 9.6, 9.2], "at_400_°C_where_the_cycles_give_no_growth": {"left_on_each_nm2": {"Si*": 15, "O*": 9.9, "Co*": 2.6}, "most_limiting_step": "None was confirmed. Making SiCl4* → SiCl3* + Cl* ten times faster both ways raises the growth a few cycles later from 0.0015 to 0.004, the most of 44 tried that pile up no residue, but that gain fades. Over the last 20 of 200 more cycles the mean growth is 0.0011 with that haste, and 0.0011 without. No other step was followed so long."}}, "optB88-vdW": {"outcomes": {"50 to 75 °C": "no growth of CoSi2, with solid C favoured", "100 to 175 °C": "no growth of CoSi2, with solid SiO2 favoured", "200 °C": "no growth of CoSi2, with solid C favoured", "225 to 375 °C": "no growth of CoSi2, with solid SiO2 favoured", "400 to 525 °C": "no growth of CoSi2, with solid SiO2 favoured; a dose converts or removes nearly all of the main solid within reach, so the amounts may depend on that assumed depth", "550 to 575 °C": "no growth of CoSi2, with solid SiO2 favoured", "600 °C": "self-limited growth, off the film's composition, with solid SiO2 favoured", "625 to 650 °C": "self-limited growth, off the film's composition"}, "°C": [100, 150, 200, 250, 300, 350, 400], "Co in a cycle": [0, 0, 0, 0, 0, 0, 0], "Si in a cycle": [0, 0, 0.0073, 0, 0.0079, 0.0065, 0], "Co from the precursor alone, with no sink for its carbon": [0, 0, 0, 0, 0, 0, 0], "Co from the precursor alone, if its residues can form solids, and its carbon graphite, with no barrier": [0, 0, 0, 0, 0.0082, 0, 0], "still_changing_in_the_last_cycle": "250 and 300 °C", "C left in broken ligands by its first dose": [13, 12, 9.7, 9.4, 9.0, 8.8, 8.6], "at_400_°C_where_the_cycles_give_no_growth": {"left_on_each_nm2": {"O*": 9.9, "Co*": 5.0, "CoCl*": 0.5}, "most_limiting_step": "2 OH* → H2O* + O*, in the dose and purge of H2. Its barrier on the bare face is 0.33 eV. Made ten times faster both ways, it raises the growth a few cycles later from 8.5e-05 to 0.00048, the most of 41 tried that pile up no residue. Over the last 20 of 200 more cycles the mean growth is 0.00073 with that haste, and 9.3e-05 without."}}, "RPBE": {"outcomes": {"50 to 650 °C": "no growth of CoSi2"}, "°C": [100, 150, 200, 250, 300, 350, 400], "Co in a cycle": [0, 0, 0, 0, 0, 0, 0], "Si in a cycle": [0, 0, 0, 0, 0, 0, 0], "Co from the precursor alone, with no sink for its carbon": [0, 0, 0, 0, 0, 0, "etches all within reach"], "Co from the precursor alone, if its residues can form solids, and its carbon graphite, with no barrier": [0, 0, 0, 0, 0, 0, 0], "where_the_film_loses_almost_only_Si,_which_can't_last": "450 to 650 °C", "C left in broken ligands by its first dose": [0, 0, 0, 0, 0, 0, 0], "at_400_°C_where_the_cycles_give_no_growth": {"left_on_each_nm2": {"Si*": 10, "Co*": 4.6}}}, "rev-vdW-DF2, if every adsorbate crowds every other": {"50 to 100 °C": "no growth of CoSi2, with solid C favoured", "125 to 475 °C": "no growth of CoSi2, with solid SiO2 favoured", "500 to 650 °C": "no growth of CoSi2"}, "rev-vdW-DF2, if a metal atom can join or leave the film with one halogen, as at a kink": {"50 to 450 °C": "no growth of CoSi2, with solid SiO2 favoured", "475 to 550 °C": "no growth of CoSi2, with solid SiO2 favoured; a dose converts or removes nearly all of the main solid within reach, so the amounts may depend on that assumed depth", "575 °C": "no growth of CoSi2; a dose converts or removes nearly all of the main solid within reach, so the amounts may depend on that assumed depth", "600 to 650 °C": "self-limited growth, off the film's composition; a dose converts or removes nearly all of the main solid within reach, so the amounts may depend on that assumed depth"}}, "one_simulated_cycle": {"about": "Cycle 100 of rev-vdW-DF2's simulation at 600 °C, on each nm². Only the largest amounts are given.", "doses": [{"dose": "Co(acac)3", "gases_given_off_less_taken_up": {"H2(g)": 1.6, "CO(g)": 0.28, "Co(acac)3(g)": -0.15, "CH3CCH(g)": 0.023}, "left_after_its_purge": {"Co*": 5.0, "O*": 3.5, "C2*": 0.98}, "change_in_solids": {"Co(s)": 0.13}}, {"dose": "SiCl4", "gases_given_off_less_taken_up": {"SiCl4(g)": -2.4, "SiCl2(g)": 2.3, "CO(g)": 0.6}, "left_after_its_purge": {"Co*": 5.0, "CoCl*": 5.0, "O*": 2.9, "C2*": 0.68}, "change_in_solids": {"CoSi(s)": 4.8, "Co2Si(s)": -4.8, "Co(s)": -0.25}}, {"dose": "H2", "gases_given_off_less_taken_up": {"HCl(g)": 5.0, "H2(g)": -3.3, "C2H2(g)": 0.58, "C2H4(g)": 0.088, "H2O(g)": 0.029, "CO(g)": 0.021, "CH4(g)": 0.0053}, "left_after_its_purge": {"Co*": 5.0, "O*": 2.9}, "change_in_solids": {"CoSi(s)": -4.8, "Co2Si(s)": 4.8, "Co(s)": 0.12}}]}, "simulated_window_up_to_400_°C": {"rev-vdW-DF2": "none", "r²SCAN+rVV10": "none", "optB88-vdW": "none", "RPBE": "none", "agreement": "No functional has one.", "rev-vdW-DF2, if every adsorbate crowds every other": "none", "rev-vdW-DF2, if a metal atom can join or leave the film with one halogen, as at a kink": "none"}}